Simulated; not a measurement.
{"series": "Capture at the (+1/0) level of Pd on a group-IV site, in several hosts", "what_changes": "the host", "about": "These values are gathered from the members' own records, and the series may have further members that aren't given here. A pair of members is compared in the methods that have both. The methods disagree on it if two put it in opposite orders, each by more than any stated margin, and it's otherwise too close to tell if one is within that margin. Signs are counted likewise. A percentage is null where the mean size is within the margin. Agreement between methods doesn't show that they're right.", "quantities": [{"quantity": "the level above the valence band, in eV", "methods_and_checks": ["DFT, in supercells of 120 to 224 sites, with the screened hybrid HSE06, r²SCAN with 1/ε∞ of exact exchange (DD-r²SCAN), the middle-range hybrid HISS and plain r²SCAN. Each has its own band edges and its own curves, along the line between the two charges' minima. A small v is a vacancy. HSE06's levels passed their lab check, missing 55 measured ones, mostly in Si, Ge and GaN, by 0.13 eV on average (10% of the gap), while HISS's and r²SCAN's failed it. HSE06's differences within a host missed by 0.14 eV, nearly their own mean size, its only three in oxides were about 0.4 eV too shallow, and no gate oxide or silicon nitride was checked."], "members": [{"member": "Pd_Ge in germanium", "note": "Its own record has further notes. It's outside the gap in r²SCAN.", "HSE06": 0.03, "DD-r²SCAN": 0.06, "HISS": 0.11, "r²SCAN": -0.02}, {"member": "Pd_Si in SiGe, ordered as zinc blende (the real alloy is random)", "note": "Its own record has further notes."}, {"member": "Pd_Si in silicon", "note": "Its own record has further notes.", "HSE06": 0.33, "HISS": 0.48, "r²SCAN": 0.2}, {"member": "Pd_Si in 4H-SiC", "note": "It lies on the hexagonal site of Si.", "HSE06": 0.94, "DD-r²SCAN": 1.06, "HISS": 1.1, "r²SCAN": 0.68}, {"member": "Pd_C in diamond", "note": "Its own record has further notes.", "HSE06": 2.24, "DD-r²SCAN": 2.36, "HISS": 2.51, "r²SCAN": 1.83}]}, {"quantity": "the mean of the two charges' relaxation energies, in eV", "methods_and_checks": ["DFT, in supercells of 120 to 224 sites, with the screened hybrid HSE06, r²SCAN with 1/ε∞ of exact exchange (DD-r²SCAN), the middle-range hybrid HISS and plain r²SCAN. Each has its own band edges and its own curves, along the line between the two charges' minima. A small v is a vacancy. These missed their lab check: 20 in HSE06, mostly in GaN, were too large by 0.17 eV on average (53% of their mean), as an offset and not a factor, though changes within a host were good to 28%."], "members": [{"member": "Pd_Ge in germanium", "note": "Its own record has further notes."}, {"member": "Pd_Si in SiGe, ordered as zinc blende (the real alloy is random)", "note": "Its own record has further notes.", "DD-r²SCAN": 0.11, "HISS": 0.2}, {"member": "Pd_Si in silicon", "note": "Its own record has further notes.", "HSE06": 0.18, "DD-r²SCAN": 0.17, "HISS": 0.21, "r²SCAN": 0.14}, {"member": "Pd_Si in 4H-SiC", "note": "It lies on the hexagonal site of Si.", "HSE06": 0.28, "DD-r²SCAN": 0.28, "HISS": 0.32}, {"member": "Pd_C in diamond", "note": "Its own record has further notes.", "HSE06": 0.24, "HISS": 0.28, "r²SCAN": 0.21}]}, {"quantity": "the classical barrier to capturing a hole, in eV, where the level is in the gap and the curves give one under 2.5", "methods_and_checks": ["DFT, in supercells of 120 to 224 sites, with the screened hybrid HSE06, r²SCAN with 1/ε∞ of exact exchange (DD-r²SCAN), the middle-range hybrid HISS and plain r²SCAN. Each has its own band edges and its own curves, along the line between the two charges' minima. A small v is a vacancy. These missed their lab check: half of 16 in HSE06 were 0.12 to 2.3 eV where the measured activation energy is under 0.09, so a high one doesn't show that the real capture is slow."], "members": [{"member": "Pd_Ge in germanium", "note": "Its own record has further notes.", "HSE06": 0.01, "DD-r²SCAN": 0.0, "HISS": 0.0}, {"member": "Pd_Si in SiGe, ordered as zinc blende (the real alloy is random)", "note": "Its own record has further notes. HSE06's, DD-r²SCAN's, HISS's and r²SCAN's rest on an extended curve.", "HSE06": 0.02, "DD-r²SCAN": 0.05, "HISS": 0.08, "r²SCAN": 0.01}, {"member": "Pd_Si in silicon", "note": "Its own record has further notes. HSE06's, DD-r²SCAN's and r²SCAN's rest on an extended curve.", "HSE06": 0.06, "r²SCAN": 0.03}, {"member": "Pd_Si in 4H-SiC", "note": "It lies on the hexagonal site of Si. HSE06's, DD-r²SCAN's, HISS's and r²SCAN's rest on an extended curve."}, {"member": "Pd_C in diamond", "note": "Its own record has further notes. HSE06's is over 2.5."}]}]}